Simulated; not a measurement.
{"formula": "La6In2ON", "space_group": "Fm-3m", "property": "optical response and colour of a metal", "method": {"name": "r²SCAN+rVV10", "program": "dft", "known_error": "In our tests on 21 metals, its reflectance near 633 nm missed the measured one by 4 percentage points in the median, but by 19 to 28 in copper, TiN and AuAl₂, and in an earlier test by 38 in VN."}, "notes": ["The spectrum is that of independent particles, without local fields or spin–orbit coupling. The free electrons' damping isn't calculated, but taken as 0.1 eV. The transitions between bands are smeared by 0.1 eV, and their lifetimes, which would smooth peaks and dips, are left out.", "A reflectance is a flat surface's at normal incidence, and the colour is that of its mirror reflection in daylight. They and ε are means over polarisations. The film is free-standing and has that mean ε, and the sunlight is AM1.5G. The sphere is far smaller than the wavelength, and a value for a range is a mean over photon energy. The dip is the lowest clear local minimum from 390 to 750 nm, and its place is only rough.", "r²SCAN+rVV10 misplaces the f levels of La, so the transitions from or to them are unreliable.", "The lowest plasmon is taken as the first energy at which ε₁ rises through zero with an ε₂ under 2, or under 5 if that zero is sharp. The strongest peak of energy loss can lie far higher. Over 8 eV ε₁ often grazes zero, so the plasmon can be many eV wide, and another zero could have counted. Its energy hasn't been tested against measurement."], "structure": {"cell": {"a": 10.176}, "sites": [["La", "24e", 0.252, 0, 0], ["In", "8c", 0.25, 0.25, 0.25], ["O", "4a", 0, 0, 0], ["N", "4b", 0.5, 0.5, 0.5]], "relaxed_in": "r²SCAN+rVV10", "starting_structure": "a calculated one from the Open Quantum Materials Database"}, "values": {"unscreened_plasma_energy_of_free_electrons_eV": 3.15, "lowest_plasmon_eV": 9.01, "interband_onset_eV": null, "reflectance_percent": {"450 nm": 56, "550 nm": 54, "633 nm": 60, "650 nm": 61}, "permittivity_at_633_nm": {"ε1": -6.8, "ε2": 18}, "dip_in_reflectance": {"wavelength_nm": 520, "reflectance_percent": 51}, "interband_ε2": {"0.5 eV": 12, "0.75 eV": 23, "1 eV": 25, "1.25 eV": 25, "1.5 eV": 36, "2 eV": 17, "3 eV": 6.4, "5 eV": 7.1}, "plasmonic_quality_−ε1/ε2_at_633_nm": 0.38, "colour_CIELAB": {"L*": 79, "a*": 5, "b*": 0, "C*": 5}, "sunlight_absorbed_by_an_opaque_piece_percent": 44, "daylight_through_a_10_nm_film_percent": 30, "absorption_of_a_small_sphere_in_water_um2_per_um3": {"400 to 700 nm": 25, "700 to 1350 nm": 4.2}, "mean_interband_ε2_from_800_to_2500_nm": 25}, "ground_state": {"method": "r²SCAN+rVV10", "program": "dft", "energy_above_hull_meV_per_atom": 0, "magnetic_order": "none"}, "notes_on_the_results": {"notes": ["The mean ε₁ first rises through zero at 0.58 eV, but with an ε₂ of 21 that is too damped to count as a plasmon. The lowest zero that is sharp, or has little loss, is the plasmon at 9.01 eV.", "Up to 8 eV, the mean ε₂ of the transitions between bands has local peaks of 36 at 1.5 eV, 8.6 at 4.6 eV and 4.0 at 7.5 eV. It is already over 1 at 0.3 eV, the lowest energy that is looked at, so no onset is given. A clear window, in which it stays under 1 just above the plasmon, is looked for only where the plasmon lies under 5 eV.", "Between 0.5 and 5 eV, a small sphere of it in water absorbs with its most prominent peak at 3.60 eV, where its cross-section for each volume is 52 μm² per μm³ and ε is −0.47 + 5.8i. By 5 eV that cross-section has risen further, to 66. The sphere's plasmon needs ε₁ near −3.5 and a small ε₂."]}, "run_times": {"this_property": ["r²SCAN+rVV10 single point with independent-particle optics (10 atoms, 6×6×6 k-mesh, 145 empty bands): 26 min on 4 vCPUs (AMD EPYC)."]}}